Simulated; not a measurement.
{"formula": "Sr2RhGe", "space_group": "R3m", "property": "orbital make-up of the electronic states", "method": {"name": "r²SCAN+rVV10, with Löwdin's projections of the states", "program": "our DFT code", "known_error": "In our tests on 61 crystals, our DFT code and VASP agreed within 0.05 eV on a centre and 1 point on a share nine times in ten, but another choice of orbitals often changes a share by 10 to 60% of itself, and typically moves a centre by 0.1 eV, or by 0.3 for an early metal's d and 0.7 for a metal's p."}, "notes": ["Our DFT code projects the states on free atoms' orbitals, made orthogonal by Löwdin's method, and our own script averages over energy, so counts and shares are approximate.", "A shell's centre is the mean energy of the middle 80% of its filled states, over all its element's atoms, and its marks are the means around their 10% and 90% points. Its count includes its share of the bonds, so a formally empty shell has one too.", "Energies are from the Fermi level, and states are counted down to −12 eV, or −17 for Ge 4s and Ge 4p. A shell may have gaps between its marks, so its centre is a mean and needn't be a level. Weight in a distant band can pull a mark far out, and the centre too.", "Densities of states are of both spins, and are converged to about 5%, except beside narrow peaks and in dips. Those at the Fermi level are averaged over about 0.1 eV, so beside a steep edge they take in its tail.", "The rest of the states lies in shells that aren't named, such as most elements' outer s, or in no orbital, as between the atoms. Most metals' empty p shells aren't projected on, so their neighbours' counts and shares take in part of that weight.", "The empty d shell of Sr is projected on for the shares, and not for the counts.", "The d shell of Sr is wide enough to take in part of the neighbours' states, so its weight at the Fermi level can be too high."], "structure": {"cell": {"a": 4.276, "c": 24.602}, "sites": [["Sr", "3a", 0, 0, 0], ["Sr", "3a", 0, 0, 0.1684], ["Rh", "3a", 0, 0, 0.4174], ["Ge", "3a", 0, 0, 0.7509]], "relaxed_in": "r²SCAN+rVV10", "starting_structure": "a calculated one from the Alexandria database"}, "values": {"filled_shells": {"Rh 4d": {"electrons_per_atom": 8.7, "centre_eV": -2.36, "lower_mark_eV": -3.7, "upper_mark_eV": -1.0}, "Ge 4s": {"electrons_per_atom": 1.6, "centre_eV": -8.77, "lower_mark_eV": -9.3, "upper_mark_eV": -4.5}, "Ge 4p": {"electrons_per_atom": 3.3, "centre_eV": -2.71, "lower_mark_eV": -4.0, "upper_mark_eV": -0.3}}, "states_at_the_fermi_level_per_eV_per_atom": 0.83, "mean_states_per_eV_per_atom_in_ranges_from_the_fermi_level": {"−1.5 to 0 eV": 0.61, "−0.3 to 0 eV": 0.86, "0 to 0.3 eV": 0.76, "0 to 1.5 eV": 0.74}, "shares_at_the_fermi_level_percent": {"Sr 4d": 34, "Ge 4p": 27, "Rh 4d": 24, "Ge 4s": 1, "the rest": 14}, "states_at_the_fermi_level_per_eV_per_atom_of_its_element": {"Sr 4d": 0.57, "Rh 4d": 0.8, "Ge 4s": 0.044, "Ge 4p": 0.88}}, "ground_state": {"method": "r²SCAN+rVV10", "program": "our DFT code", "energy_above_hull_meV_per_atom": 54, "magnetic_order": "none"}, "notes_on_the_results": {"notes": ["Within 1.5 eV of the Fermi level the density of states, per eV and atom and averaged over about 0.1 eV, is highest (1.09) at the upper end of that range. Within 1.5 eV of the Fermi level it is lowest (0.36) at −1.45 eV."]}, "run_times": {"this_property": ["Our DFT code, r²SCAN+rVV10 single point with density of states, 2 runs (4 atoms, 10×10×10 k-mesh, 18×18×18 k-mesh for the density of states): 30 s each on 16 vCPUs (AMD EPYC).", "Of these, the runs added for the analysis of the shells (methods run: r²SCAN+rVV10) used 8.0 vCPU-minutes.", "Of these, the runs added for the analysis of the Fermi level (methods run: r²SCAN+rVV10) used 8.0 vCPU-minutes.", "A calculation may also rest on runs that weren't added for it."]}}